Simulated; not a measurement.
{"formula": "KCa4(BO3)3", "space_group": "Ama2", "property": "point defect", "of": {"defect": "interstitial O"}, "method": {"name": "HSE06 supercell at one k-point, with the atoms held where r²SCAN left them after a search in PBEsol, and corrected for its size", "program": "VASP 6.6.1, with our DFT code for the band gap and the permittivities, and pydefect 0.10.1 for the correction"}, "notes": ["Charges from 0 to −2 were calculated, in a supercell of 102 atoms whose images lie 10.6 Å apart. There, at one mean-value k-point, away from Γ, VASP relaxed nine defect structures with PBEsol, and then, with r²SCAN, the best at each charge that the defect held. A relaxation stops, often at its first step in the second functional, once it is predicted to gain under 4 meV more in the first or 8 meV in the second, and that gain is counted. One that runs out of steps may have up to 50 meV left. The size correction (after Kumagai and Oba) uses a static permittivity of 9 to 25 by axis.", "Only its likeliest places were calculated, so a lower one may have been missed. Only the nearest neighbours are listed, so longer bonds may be left out.", "The remaining notes are on the crystal's structure and ground state.", "The gap in r²SCAN is typically 20 to 30% too narrow, by our tests."], "caution": "Some of these results are doubtful; see the notes after them.", "values": {"host_band_gap_eV": 6.49, "stable_charges": [0, -2], "further_charges_may_be_stable": true, "transition_levels": [{"charges": "0/-2", "above_valence_band_eV": 2.49, "below_conduction_band_eV": 4.0}]}, "structure": {"cell": {"a": 10.602, "b": 11.477, "c": 6.508}, "sites": [["K", "4b", 0.25, 0.0812, 0.0005], ["Ca", "4a", 0, 0, 0.469], ["Ca", "4b", 0.25, 0.3468, 0.2413], ["Ca", "8c", 0.0288, 0.2866, 0.6102], ["B", "4a", 0, 0, 0.8963], ["B", "4b", 0.25, 0.1211, 0.4438], ["B", "4b", 0.25, 0.3267, 0.8184], ["O", "4a", 0, 0, 0.1063], ["O", "4b", 0.25, 0.0342, 0.586], ["O", "4b", 0.25, 0.3523, 0.6134], ["O", "8c", 0.0264, 0.3983, 0.2909], ["O", "8c", 0.1376, 0.1657, 0.3636], ["O", "8c", 0.1379, 0.3087, 0.924]], "relaxed_in": "r²SCAN", "starting_structure": "a measured one from the Crystallography Open Database"}, "ground_state": {"method": "r²SCAN", "program": "our DFT code", "energy_above_hull_meV_per_atom": 0, "magnetic_order": "none"}, "notes_on_the_results": {"notes": ["VASP then ran HSE06 on three of the defect's structures and on the perfect cell, with the atoms held. Those are the states that were stable in r²SCAN or might become so, and the hybrid hasn't tested any other charge. The valence-band top is the perfect cell's highest level, moved by r²SCAN's step from its k-point to the true top, and the gap of 6.5 eV is HSE06's by our DFT code.", "As the Fermi level rises through the gap, the defect's charge goes from 0 to −2. (0/−2) lies 2.49 eV above the valence-band top and 4.00 eV below the conduction-band bottom. It takes more than one electron at once (negative U), and there the charge −1 lies 0.27 eV higher. No positive state was found to be stable in the gap.", "Counting from the valence-band top, the study from r²SCAN's energies, in the same gap, has (0/−2) at 2.41 eV.", "At a charge of −2, it has 2 B at 1.51 Å. At a charge of 0, it has 1 B at 1.42 Å and 1 O at 1.44 Å, and 2 O atoms have moved 0.6 to 0.7 Å away from it.", "At a charge of 0, HSE06 leaves a force of 0.8 eV/Å, net of any in the perfect cell, on an atom, so that state might gain up to some tenths of an eV by relaxing.", "No run was made at a positive charge, since the search stops where PBEsol shows no level of the defect's own for more holes, so such a state isn't ruled out.", "HSE06 often makes so wide a gap too narrow, by a few tenths of an eV or, in the widest, by over 2 eV, so levels may lie further from one edge or both than is given, and one just inside the true gap may be missed."], "on_the_method": {"known_error": "This sort of defect wasn't checked systematically, but donors' levels deeper than 0.1 eV were 0.3 eV from measured ones on average, and anion vacancies' 0.5 eV."}}, "run_times": {"this_property": ["Our DFT code, r²SCAN single point (34 atoms, 24 k-points): 20 s on 4 vCPUs (AMD EPYC).", "Our DFT code, HSE06 single point with band energies (34 atoms, 18 k-points, bands at 3 k-points): 2.5 min on 16 vCPUs (AMD EPYC).", "Our DFT code, r²SCAN single point with band energies (34 atoms, 75 k-points, bands at 4 k-points): 12 s on 16 vCPUs (AMD EPYC).", "Our DFT code, r²SCAN DFPT Γ-point phonons, permittivity and Born charges with their ground state (34 atoms, 24 k-points, further k-points of its own for the field's response): 1.7 min on 16 vCPUs (AMD EPYC).", "pydefect, finite-size charge corrections, 8 runs: 2 to 3 s each on 4 vCPUs, summing to 22 s.", "Its runs, timed or not, include those on the perfect crystal, and the semilocal search for the defect's structures."]}}